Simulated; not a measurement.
{"formula": "SrCu2SnSe4", "space_group": "I222", "property": "orbital make-up of the electronic states", "method": {"name": "r²SCAN+rVV10, with Löwdin's projections of the states", "program": "our DFT code", "known_error": "In our tests on 61 crystals, our DFT code and VASP agreed within 0.05 eV on a centre and 1 point on a share nine times in ten, but another choice of orbitals often changes a share by 10 to 60% of itself, and typically moves a centre by 0.1 eV, or by 0.3 for an early metal's d and 0.7 for a metal's p."}, "notes": ["Our DFT code projects the states on free atoms' orbitals, made orthogonal by Löwdin's method, and our own script averages over energy, so counts and shares are approximate.", "A shell's centre is the mean energy of the middle 80% of its filled states, over all its element's atoms, and its marks are the means around their 10% and 90% points. Its count includes its share of the bonds, so a formally empty shell has one too.", "Energies are from the valence-band top, and states are counted down to −12 eV, or −17 for Sn 5s, Sn 5p and Se 4p. A shell may have gaps between its marks, so its centre is a mean and needn't be a level. Weight in a distant band can pull a mark far out, and the centre too.", "The shares of the highest filled and the lowest empty state are means over any states that are degenerate with them. Those within 0.3 eV can differ, since a flatter band nearby can outweigh that state.", "The rest of the states lies in shells that aren't named, such as most elements' outer s, or in no orbital, as between the atoms. Most metals' empty p shells aren't projected on, so their neighbours' counts and shares take in part of that weight.", "The empty d shell of Sr is projected on for the shares, and not for the counts.", "The d shell of Sr is wide enough to take in part of the neighbours' states, so its weight in the filled states can be too high.", "These states are calculated without spin–orbit coupling, which would split Se 4p and Sn 5p.", "The remaining notes are on the crystal's structure and ground state.", "r²SCAN+rVV10 puts Cu's and Ag's filled d levels too high, so such a compound's gap is typically 0.6 to 1.1 eV too narrow, and can close."], "values": {"filled_shells": {"Cu 3d": {"electrons_per_atom": 9.8, "centre_eV": -2.33, "lower_mark_eV": -3.8, "upper_mark_eV": -1.5}, "Sn 5s": {"electrons_per_atom": 1.3, "centre_eV": -9.28, "lower_mark_eV": -14.7, "upper_mark_eV": -6.1}, "Sn 5p": {"electrons_per_atom": 2.1, "centre_eV": null, "lower_mark_eV": null, "upper_mark_eV": -2.9}, "Se 4p": {"electrons_per_atom": 4.8, "centre_eV": -3.74, "lower_mark_eV": -6.0, "upper_mark_eV": -1.7}}, "shares_within_0.3_eV_of_the_valence_band_top_percent": {"Cu 3d": 43, "Se 4p": 42, "Sn 5p": 1, "the rest": 13}, "shares_within_0.3_eV_of_the_conduction_band_bottom_percent": {"Se 4p": 42, "Sn 5s": 32, "Sr 4d": 10, "Cu 3d": 4, "Sn 5p": 1, "the rest": 12}, "shares_of_the_highest_filled_state_percent": {"Se 4p": 46, "Cu 3d": 42, "the rest": 12}, "shares_of_the_lowest_empty_state_percent": {"Sn 5s": 37, "Se 4p": 34, "Sr 4d": 16, "Cu 3d": 4, "the rest": 9}}, "structure": {"cell": {"a": 6.676, "b": 7.418, "c": 8.048}, "sites": [["Sr", "2a", 0, 0, 0], ["Cu", "4j", 0, 0.5, 0.1625], ["Sn", "2c", 0, 0, 0.5], ["Se", "8k", 0.2273, 0.1907, 0.3167]], "relaxed_in": "r²SCAN+rVV10", "starting_structure": "a calculated one from the Alexandria database"}, "ground_state": {"method": "r²SCAN+rVV10", "program": "our DFT code", "energy_above_hull_meV_per_atom": 80, "magnetic_order": "none"}, "notes_on_the_results": {"notes": ["Part of Sn 5p lies far down, among the s bands, which pull its lower mark down to −14.0 eV, and can pull its centre too, which comes out at −6.59 eV, so neither is given as a value."]}, "run_times": {"this_property": ["Our DFT code, r²SCAN+rVV10 single point with density of states, 2 runs (8 atoms, 6×6×6 k-mesh, 11×11×11 k-mesh for the density of states): 32 to 36 s each on 16 vCPUs (AMD EPYC).", "Of these, the runs added for the analysis of the shells (methods run: r²SCAN+rVV10) used 9.6 vCPU-minutes.", "Of these, the runs added for the analysis of the band edges (methods run: r²SCAN+rVV10) used 8.5 vCPU-minutes.", "A calculation may also rest on runs that weren't added for it."]}}